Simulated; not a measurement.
{"formula": "Sr2Cu6Ge2P3", "space_group": "I4/mmm", "property": "relaxed structure and formation energy", "method": {"name": "r²SCAN", "program": "dft", "known_error": "On compounds other than oxides and halides in our tests, it missed measured formation enthalpies by 0.06 eV per atom and volumes by 1.6% on average. Its competing phases and elements may have used any of our builds. Put on one zero, their energies agreed within 0.13 meV per atom in nine of ten, but about one magnetic run in fifty ended in another state."}, "notes": ["A learned potential took the relaxation's first steps, and DFT finished it. No distortion of lower symmetry was looked for, except any that an order of spins or orbitals brings, so the crystal may be unstable against one.", "The hull is built from a list of measured and predicted phases of these elements, in the same method. Most of those were relaxed by a learned potential and then loosely by DFT, which in a few left the potential's cell as it was.", "In our tests the cohesive energies of 22 transition metals missed by 0.4 eV per atom on average, and a compound carries its elements' errors in proportion.", "The states at the Fermi level are averaged over about 0.1 eV.", "A label such as Cu1 counts that element's sites, in the structure's order.", "Our list of phases has no other structure of this formula, so none was compared."], "structure": {"cell": {"a": 4.123, "c": 25.247}, "sites": [["Sr", "4e", 0, 0, 0.1519], ["Cu", "4d", 0, 0.5, 0.25], ["Cu", "8g", 0, 0.5, 0.05], ["Ge", "4e", 0, 0, 0.3983], ["P", "2a", 0, 0, 0], ["P", "4e", 0, 0, 0.3012]], "relaxed_in": "r²SCAN", "before_relaxation": {"source": "a calculated one, made by putting other elements into a structure from the Materials Project or the Crystallography Open Database and relaxing it with the learned potential PET-OMat", "space_group": "I4/mmm", "cell": {"a": 4.134, "c": 25.487}, "sites": [["Sr", "4e", 0, 0, 0.152], ["Cu", "4d", 0, 0.5, 0.25], ["Cu", "8g", 0, 0.5, 0.0504], ["Ge", "4e", 0, 0, 0.3983], ["P", "2a", 0, 0, 0], ["P", "4e", 0, 0, 0.3011]]}}, "values": {"formation_energy_eV_per_atom": -0.437, "energy_above_hull_meV_per_atom": 41, "cohesive_energy_eV_per_atom": 3.89, "band_gap_eV": 0.0, "states_at_fermi_level_per_eV_per_atom": 0.24, "unenhanced_sommerfeld_coefficient_mJ_per_K2_per_mol_of_atoms": 0.56, "density_g_per_cm3": 6.15, "volume_Å3_per_atom": 16.51, "magnetic_order": "none", "dimensions_of_bonding": 3, "is_polar": false, "nearest_neighbours_Å": {"Cu–P": 2.42, "Cu–Ge": 2.44, "Sr–P": 3.15}, "neighbours": {"Sr": "4 P at 3.15 Å and 4 Ge at 3.18 Å [2 more P at 3.77 to 3.84 Å]", "Cu1": "4 P at 2.43 Å and 4 Cu at 2.92 Å [CuP₄ tetrahedron, angles 106 to 116°]", "Cu2": "2 P at 2.42 Å, 2 Ge at 2.44 Å and 5 Cu (1 at 2.52 and 4 at 2.92 Å)", "Ge": "4 Cu at 2.44 Å, 1 P at 2.45 Å and 4 Sr at 3.18 Å", "P1": "8 Cu at 2.42 Å [PCu₈ cube]", "P2": "4 Cu at 2.43 Å, 1 Ge at 2.45 Å and 4 Sr at 3.15 Å"}, "shortest_distances_of_other_pairs_Å": {"Sr–Cu": 3.22}, "lowest_mixture_of_other_formulas": [{"formula": "SrCu10P4", "space_group": "C2/m", "share_of_atoms": 0.385, "formation_energy_eV_per_atom": -0.285, "structure_is_by_analogy": true}, {"formula": "SrCuP", "space_group": "P6_3/mmc", "share_of_atoms": 0.385, "formation_energy_eV_per_atom": -0.958, "structure_is_from": "the Materials Project"}, {"formula": "Ge", "share_of_atoms": 0.154}, {"formula": "Cu", "share_of_atoms": 0.077}], "energy_above_that_mixture_meV_per_atom": 41}, "notes_on_the_results": {"notes": ["Through its 4 P, Sr shares edges with 4 Sr and 4 Cu, and corners with 4 Sr (Sr–P–Sr 136°) and 8 Cu. Through its 4 P, Cu1 shares edges with 4 Sr and 4 Cu, and corners with 8 Sr and 4 Cu (Cu–P–Cu 116°). Through its 2 P, Cu2 shares an edge with 1 Cu, and corners with 12 Cu (Cu–P–Cu 74 to 180°). That count leaves out Ge.", "The formation energy is relative to fcc Sr (ferromagnetic in r²SCAN, unlike the real metal; the moments lower that metal by about 8 meV per Sr atom), fcc Cu, diamond Ge and black P (measured enthalpies usually start from red P or else from white P, which lies higher).", "No lower state came from starting with parallel spins."]}, "run_times": {"relaxation_and_ground_state": ["The learned potential PET-MAD, first guess at the structure, which DFT may not use (13 atoms): 13 s on 4 vCPUs (AMD EPYC).", "r²SCAN single point, 5 runs (13 atoms): from 10 s (144 k-points, light settings) to 21 s (400 k-points) on 4 vCPUs (AMD EPYC), summing to 80 s.", "r²SCAN relaxation (13 atoms, 243 k-points, 5 steps): 12 s on 16 vCPUs (AMD EPYC).", "r²SCAN single point with band energies (13 atoms, 200 k-points, bands at 106 k-points): 11 s on 16 vCPUs (AMD EPYC).", "Together these used 12 vCPU-minutes."]}}